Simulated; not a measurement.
{"formula": "TlAg3S2", "space_group": "Pbcn", "property": "orbital make-up of the electronic states", "method": {"name": "r²SCAN, with Löwdin's projections of the states", "program": "our DFT code", "known_error": "In our tests on 61 crystals, our DFT code and VASP agreed within 0.05 eV on a centre and 1 point on a share nine times in ten, but another choice of orbitals often changes a share by 10 to 60% of itself, and typically moves a centre by 0.1 eV, or by 0.3 for an early metal's d and 0.7 for a metal's p."}, "notes": ["Our DFT code projects the states on free atoms' orbitals, made orthogonal by Löwdin's method, and our own script averages over energy, so counts and shares are approximate.", "A shell's centre is the mean energy of the middle 80% of its filled states, over all its element's atoms, and its marks are the means around their 10% and 90% points. Its count includes its share of the bonds, so a formally empty shell has one too.", "Energies are from the valence-band top, and states are counted down to −12 eV, or −17 for Tl 6s, Tl 6p and S 3p. A shell may have gaps between its marks, so its centre is a mean and needn't be a level. Weight in a distant band can pull a mark far out, and the centre too.", "The shares of the highest filled and the lowest empty state are means over any states that are degenerate with them. Those within 0.3 eV can differ, since a flatter band nearby can outweigh that state.", "The rest of the states lies in shells that aren't named, such as most elements' outer s, or in no orbital, as between the atoms. Most metals' empty p shells aren't projected on, so their neighbours' counts and shares take in part of that weight.", "These states are calculated without spin–orbit coupling, which would split Tl 6p.", "The remaining notes are on the crystal's structure and ground state.", "r²SCAN puts Cu's and Ag's filled d levels too high, so such a compound's gap is typically 0.6 to 1.1 eV too narrow, and can close."], "values": {"filled_shells": {"Tl 6s": {"electrons_per_atom": 1.9, "centre_eV": -4.93, "lower_mark_eV": -6.7, "upper_mark_eV": -1.4}, "Tl 6p": {"electrons_per_atom": 1.1, "centre_eV": null, "lower_mark_eV": null, "upper_mark_eV": -1.2}, "Ag 4d": {"electrons_per_atom": 9.8, "centre_eV": -3.68, "lower_mark_eV": -5.0, "upper_mark_eV": -2.1}, "S 3p": {"electrons_per_atom": 4.9, "centre_eV": -2.82, "lower_mark_eV": -5.5, "upper_mark_eV": -0.6}}, "shares_within_0.3_eV_of_the_valence_band_top_percent": {"S 3p": 58, "Ag 4d": 31, "Tl 6s": 1, "Tl 6p": 1, "the rest": 8}, "shares_within_0.3_eV_of_the_conduction_band_bottom_percent": {"Tl 6p": 58, "S 3p": 12, "Ag 4d": 5, "Tl 6s": 1, "the rest": 25}, "shares_of_the_highest_filled_state_percent": {"S 3p": 62, "Ag 4d": 32, "the rest": 6}, "shares_of_the_lowest_empty_state_percent": {"Tl 6p": 56, "S 3p": 10, "Ag 4d": 6, "the rest": 29}}, "structure": {"cell": {"a": 8.414, "b": 8.865, "c": 6.978}, "sites": [["Tl", "4c", 0, 0.0834, 0.25], ["Ag", "4c", 0, 0.6704, 0.25], ["Ag", "8d", 0.1747, 0.4028, 0.1114], ["S", "8d", 0.1806, 0.3282, 0.4797]], "relaxed_in": "r²SCAN", "starting_structure": "a measured one from the Crystallography Open Database"}, "ground_state": {"method": "r²SCAN", "program": "our DFT code", "energy_above_hull_meV_per_atom": 17, "magnetic_order": "none"}, "notes_on_the_results": {"notes": ["Part of Tl 6p lies far down, among the s bands, which pull its lower mark down to −11.6 eV, and can pull its centre too, which comes out at −3.95 eV, so neither is given as a value."]}, "run_times": {"this_property": ["Our DFT code, r²SCAN single point with density of states (24 atoms, 80 k-points, 392-point k-mesh for the density of states): 76 s on 16 vCPUs (AMD EPYC)."]}}